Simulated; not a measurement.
{"formula": "PaSnI6", "space_group": "C2/m", "property": "band gap", "method": {"name": "HSE06, without phonons or spin–orbit coupling", "program": "dft", "known_error": "We have no test on such magnets, and in our tests on four magnetic dioxides of actinides HSE06 missed the measured gap by 0.3 eV on average."}, "notes": ["Whether the gap is direct is judged in the zone of the magnetic cell, which is twice as large as the crystal's primitive cell and folds its bands.", "Spin–orbit coupling, which is left out, splits a partly filled f shell, and may change this gap markedly.", "The remaining notes are on the crystal's structure and ground state.", "Few compounds of Pa have been made, so a missing competing phase is likelier than usual.", "A partly filled 5f shell has several states in r²SCAN, and a calculation can end in one that is up to 0.1 eV per atom above the lowest, with another gap and another ranking of the magnetic orders.", "r²SCAN puts the filled 5f levels of protactinium too high and the empty ones too low, so the real gap may be much wider than r²SCAN's, as it was by 1.5 to 2 eV in our tests of three dioxides.", "r²SCAN+rVV10 can choose the wrong magnetic order, or give one to a crystal that really has none."], "caution": "The crystal's structure or ground state is in some doubt; see the notes after the results.", "structure": {"cell": {"a": 7.63, "b": 12.74, "c": 7.602, "beta": 108.06}, "sites": [["Pa", "2a", 0, 0, 0], ["Sn", "2d", 0, 0.5, 0.5], ["I", "4i", 0.2493, 0, 0.7611], ["I", "8j", 0.2383, 0.1676, 0.2458]], "relaxed_in": "r²SCAN+rVV10", "starting_structure": "a calculated one from the Alexandria database"}, "values": {"band_gap_eV": 2.68, "gap_type": "indirect", "least_direct_gap_eV": 2.79, "band_gap_with_spin_orbit_eV": null}, "ground_state": {"method": "r²SCAN+rVV10", "program": "dft", "energy_above_hull_meV_per_atom": 11, "band_gap_eV": 1.01, "band_gap_with_spin_orbit_eV": 0.85, "magnetic_order": "antiferromagnetic"}, "notes_on_the_results": {"notes": ["HSE06 with spin–orbit coupling isn't set up here for magnets. The change that the coupling makes in r²SCAN+rVV10 would leave a gap of 2.53 eV, but what it does to this partly filled shell there needn't hold in HSE06.", "The remaining notes are on the crystal's structure and ground state.", "The ground state's moments on protactinium are the spins alone, without the orbital moments that spin–orbit coupling brings. The real moments on protactinium, and their order, may be quite different, or they may vanish.", "The spins lie 7.4 Å or more apart and hardly couple, so they would be paramagnetic at all but the lowest temperatures."]}, "run_times": {"this_property": ["HSE06 single point with band energies, 2 runs (16 atoms, 12 k-points, bands at 4 k-points, spin-polarised): 13 to 16 min each on 32 vCPUs (Intel Xeon).", "PBEsol+U single point, 2 runs (16 atoms, 4 k-points, spin-polarised): 19 to 40 s each on 4 vCPUs (Intel Xeon).", "PBEsol+U search for the lowest filling of the orbitals (16 atoms, 4 k-points, spin-polarised, light settings): 2.2 min on 4 vCPUs (Intel Xeon).", "Together these used 16 vCPU-hours."]}}